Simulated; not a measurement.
{"formula": "Sr2Hf3O8", "space_group": "C2/m", "property": "doping limits", "method": {"name": "r²SCAN supercells of the charged native defects, at one k-point, corrected for their size, and set against HSE06's band edges", "program": "VASP 6.6.1, with our DFT code for the band edges and the permittivity, and pydefect 0.10.1 for the correction", "known_error": "Where two crystals' limits differed by 0.75 eV or more, the one with the lower value had reached the higher measured carrier density in 26 of 26 p-type pairs, mostly against three oxides, and 36 of 47 n-type ones, and in wide gaps the limits can be too hopeful by 0.7 eV or more."}, "notes": ["The limits are from vacancies of Sr, Hf and O; interstitial Sr, Hf and O; the antisites O on Sr, O on Hf, Sr on O, Hf on O, Hf on Sr and Sr on Hf. Net charges are in brackets, with any spin. With its electrons paired, each is taken at its usual charges, or, if it has none, at growing charges of both signs, up to one that is too great for it, and beyond 4 only as far as its ions' full charges lead. Unpaired electrons are tried where one of those states has a level for them. A listed state needn't be the defect's stable one anywhere in the gap, and at a high charge may include carriers that the host traps beside it. The supercell has 65 atoms, and its images lie 9.9 Å apart. There, at one mean-value k-point, away from Γ, VASP relaxed 113 defect structures with PBEsol, and then, with r²SCAN, each defect's best at each charge that it held. A relaxation stops, often at its first step in the second functional, once it is predicted to gain under 4 meV more in the first or 8 meV in the second, and that gain is counted. One that runs out of steps may have up to 50 meV left. The size correction (after Kumagai and Oba) uses a static permittivity of 9.4 to 17.6 by axis.", "A limit is the Fermi level at which the first of these native defects costs nothing, and says nothing of whether a dopant dissolves or is shallow.", "The remaining notes are on the crystal's structure and ground state.", "The gap in r²SCAN is typically 20 to 30% too narrow, by our tests."], "caution": "Some of these results are doubtful; see the notes after them.", "structure": {"cell": {"a": 11.859, "b": 6.515, "c": 5.451, "beta": 110.71}, "sites": [["Sr", "4i", 0.2798, 0, 0.8409], ["Hf", "2a", 0, 0, 0], ["Hf", "4h", 0, 0.2629, 0.5], ["O", "4i", 0.0961, 0, 0.4071], ["O", "4i", 0.3969, 0, 0.5445], ["O", "8j", 0.1027, 0.2169, 0.8912]], "relaxed_in": "r²SCAN", "starting_structure": "a calculated one from the Alexandria database"}, "values": {"host_band_gap_eV": 5.95, "p_type_limit_above_valence_band_eV": 1.46, "n_type_limit_below_conduction_band_eV": -0.01, "growth_for_these_limits": "the best for each doping", "are_only_lower_bounds": true}, "ground_state": {"method": "r²SCAN", "program": "our DFT code", "energy_above_hull_meV_per_atom": 69, "magnetic_order": "none"}, "notes_on_the_results": {"notes": ["Aligned by the mean electrostatic potential, HSE06's valence-band top lies 0.73 eV below r²SCAN's, and its conduction-band bottom 0.37 eV above r²SCAN's, whose gap is 4.86 eV with the supercell's settings. These values leave out spin–orbit coupling, which hardly changes the ground state's gap. HSE06 can make a gap this wide too narrow, and both limits too hopeful. In our tests the limits were up to 0.7 eV too hopeful in main-group oxides and nitrides, and the gaps fell shortest in salts, while those of titanates and a tantalate were about right. The chemical potentials are bounded by the crystal's competing phases, calculated in our DFT code with r²SCAN at 0 K, and by O₂ at 1000 K and 1 bar, with free energies from CODATA and the NIST-JANAF tables. Any lower form of its own formula is ignored. These energies put the crystal 69 meV per atom above its competing phases of other formulas, so it is taken as level with them, which narrows the chemical potentials' range or fixes them. No growth is in equilibrium with so unstable a crystal. Its own atoms' chemical potentials are on average 0.07 eV higher than those that are used, and one element's may be many times that, which could shift a limit either way.", "p-type limit: 1.46 eV, counted from the valence-band top into the gap. With the Fermi level there, Hf on Sr (2+) costs nothing. This is with chemical potentials, counted from the elements at 0 K, of −5.75 eV for Sr, −9.21 eV for Hf and −1.10 eV for O, in equilibrium with O₂ gas at 1000 K and 1 bar, solid HfO₂ from the Materials Project and solid SrHfO₃ from the Materials Project.", "In that growth, with the Fermi level at the valence-band top, the formation energies, in the order in which the donors would pin it, are −2.92 eV for Hf on Sr (2+), −4.60 eV for interstitial Hf (4+), −1.77 eV for the O vacancy (2+), −4.08 eV for Hf on O (6+), −2.08 eV for Sr on O (4+), −0.97 eV for interstitial Sr (2+), −1.67 eV for Hf on O (5+, spin 1/2), −0.58 eV for interstitial Hf (3+, spin 1/2), 0.60 eV for Sr on O (3+, spin 1/2), 1.13 eV for Hf on O (4+), 3.30 eV for O on Sr (3+, spin 1/2), 1.55 eV for the O vacancy (+, spin 1/2), 5.08 eV for Hf on O (3+, spin 1/2), 3.76 eV for O on Sr (2+, spin 1), 4.34 eV for Sr on O (2+), 2.71 eV for Hf on Sr (+, spin 1/2), 5.45 eV for O on Hf (2+, spin 1), 4.58 eV for O on Sr (+, spin 1/2), 4.62 eV for interstitial Sr (+, spin 1/2), 9.68 eV for Hf on O (2+, spin 1), 6.51 eV for O on Hf (+, spin 1/2), 9.26 eV for Sr on O (+, spin 1/2) and 14.45 eV for Hf on O (+, spin 1/2). Hf on Sr (2+) has 6 O at 2.08 to 2.44 Å, where Sr had 6 O at 2.46 to 2.63 Å.", "n-type limit: −0.01 eV, counted from the conduction-band bottom into the gap, and so inside the band. Only with the Fermi level there would the Hf vacancy (4−) cost nothing. In a gap this wide, the error in that edge leaves it open whether n-type doping is hindered. This is with chemical potentials, counted from the elements at 0 K, of −1.18 eV for Sr, −0.06 eV for Hf and −5.67 eV for O, in equilibrium with solid HfO₂ from the Materials Project, solid SrHfO₃ from the Materials Project and solid Hf₆O (structure by analogy). The limit depends on how stable solid Hf₆O really is, for which only a predicted structure was used.", "In that growth, with the Fermi level at the conduction-band bottom, the formation energies, in the order in which the acceptors would pin it, are 0.03 eV for the Hf vacancy (4−), 0.05 eV for Sr on Hf (2−), 0.14 eV for the Sr vacancy (2−), 0.72 eV for interstitial O (2−), 2.22 eV for O on Sr (4−), 3.40 eV for O on Hf (6−), 4.21 eV for Hf on O (4−, spin 1), 5.40 eV for O on Hf (5−, spin 1/2), 3.65 eV for the Hf vacancy (3−, spin 1/2), 3.83 eV for Hf on O (3−, spin 1/2), 4.28 eV for O on Sr (3−, spin 1/2), 6.11 eV for O on Hf (4−), 6.31 eV for Sr on O (4−), 3.82 eV for Hf on O (2−), 5.34 eV for Sr on O (2−), 9.38 eV for O on Hf (3−, spin 1/2), 6.81 eV for O on Sr (2−), 3.58 eV for interstitial O (−, spin 1/2), 4.13 eV for Hf on O (−, spin 1/2), 4.78 eV for Sr on Hf (−, spin 1/2), 4.81 eV for the Sr vacancy (−, spin 1/2), 5.83 eV for Sr on O (−, spin 1/2), 12.60 eV for O on Hf (2−), 11.03 eV for O on Sr (−, spin 1/2) and 16.78 eV for O on Hf (−, spin 1/2). Where a defect costs more at a greater charge, by these energies it never takes that charge with the Fermi level in the gap. Around the Hf vacancy (4−), its 6 nearest O (at first 2.04 to 2.21 Å away) move about 0.4 Å outwards.", "O on Sr (4+), O on Hf (4+) and O on Hf (3+) are left out, since each doesn't hold that charge here, and takes electrons from the valence band or from distant atoms. Sr on O (3−) is left out, since it doesn't hold that charge here, and gives electrons to the conduction band or to distant atoms. Whether a defect holds a charge was tested only in PBEsol or r²SCAN, so a state that is left out might be held with the Fermi level between r²SCAN's band edge and HSE06's. The n-type limit lies beyond r²SCAN's own band edge, so such a state could pin the Fermi level sooner. A hole or an electron in a wide orbital that is made of a band's own states is taken to move with that band's edge from r²SCAN to HSE06. The formation energies above include that change, which is 0.37 eV for interstitial Sr (+, spin 1/2), 0.37 eV for Hf on Sr (+, spin 1/2), 0.74 eV for Sr on O (4−) and 0.37 eV for Sr on O (−, spin 1/2).", "A self-trapped electron in the perfect crystal, which isn't counted here, costs nothing with the Fermi level 0.34 eV below the conduction-band bottom, so by this method it pins the Fermi level there first."]}, "run_times": {"this_property": ["Our DFT code, r²SCAN single point (13 atoms, 48 k-points): 8 s on 4 vCPUs (Intel Xeon 6975P-C).", "Our DFT code, HSE06 single point with band energies (13 atoms, 30 k-points, bands at 5 k-points): 40 s on 16 vCPUs (AMD EPYC).", "Our DFT code, r²SCAN single point with band energies (13 atoms, 135 k-points, bands at 4 k-points): 20 s on 4 vCPUs (Intel Xeon 6975P-C).", "Our DFT code, r²SCAN DFPT Γ-point phonons, permittivity and Born charges with their ground state (13 atoms, 48 k-points, further k-points of its own for the field's response): 5 s on one H100 GPU.", "pydefect, finite-size charge corrections, 167 runs: 2 to 4 s each on 4 vCPUs, summing to 6.9 min.", "Its runs, timed or not, include those on the perfect crystal, and any on an element, but not those behind its hull of competing phases."]}}